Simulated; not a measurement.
{"formula": "TiO2", "space_group": "I4_1/amd", "property": "a dopant's or impurity's charge states, levels and formation energy", "of": {"defect": "Zn on Ti's site"}, "series": ["Guests on Ti's site in TiO2 (I4_1/amd)", "Zn on Ti's site in different crystals"], "results": {"r²SCAN": {"method": {"name": "r²SCAN supercell at one k-point, searched from several starting structures in PBEsol, corrected for its size, and set against HSE06's band edges, with the energies of the states that are stable or nearly so from a larger supercell of 144 atoms", "program": "VASP 6.6.1 for the supercells and the alignment of the band edges, and our DFT code for the host's permittivities, gap in HSE06 and competing phases, with our own scripts for the search, the relaxations and the size correction", "known_error": "As it's run here, against 16 measured levels of s and p elements on a site (12 in Si or Ge), this method was 0.09 eV off on average, or 7% of the gap (34% at worst), where guessing mid-gap is 31% off. That passed our mark. It gave no value for 2 more. The tests of the method as it's run here weren't blind: the calculation, and our rules for which values count, were refined after results on those cases had been seen, though nothing was fitted to them. Formation energies were checked only for 8 interstitial 3d metals in Si, and were 0.43 eV (16%) from measured ones on average, and mostly too low.", "formation_energies": "They are VASP's, all raised by 0.01 eV, which is our DFT code's difference from it on single points at a charge of −2, each with its own elements. That is because VASP's PAW files here are lighter. At a charge of +1 the shifted energy still lies about 0.21 eV above our DFT code's."}, "values": {"host_band_gap_in_HSE06_eV": 3.63, "stable_charges": null, "transition_levels": [{"charges": "+1/0", "above_valence_band_eV": null, "below_conduction_band_eV": null}, {"charges": "0/-2", "above_valence_band_eV": null, "below_conduction_band_eV": null}], "formation_energy_with_fermi_level_at_valence_band_top_eV": {"+1": 2.57, "0": null, "-2": 5.8}, "formation_energy_with_fermi_level_in_mid_gap_eV": 2.17, "growth_for_these_energies": {"favours_the_defect": "most", "chemical_potentials_from_elements_at_0_K_eV": {"Zn": -2.29, "Ti": -7.8}, "in_equilibrium_with": ["O₂ gas at 1000 K and 1 bar", "solid Zn₂Ti₃O₈ from the Materials Project"]}, "unpaired_electrons": {"+1": 1, "0": 0, "-2": 0}}, "bader_charges": {"method": "Bader's partition of r²SCAN's density in our DFT code, on VASP's structures and spins, in units of e. They are usually much smaller than formal charges.", "by_the_cell's_charge": {"+4": {"guest": 1.43, "atom_that_it_replaces": 2.37, "nearest_neighbours": [{"element": "O", "count": 5, "mean_charge": -0.92, "in_the_perfect_crystal": -1.19}]}, "+3": {"guest": 1.45, "atom_that_it_replaces": 2.37, "nearest_neighbours": [{"element": "O", "count": 5, "mean_charge": -1.0, "in_the_perfect_crystal": -1.19}]}, "+1": {"guest": 1.42, "atom_that_it_replaces": 2.37, "nearest_neighbours": [{"element": "O", "count": 5, "mean_charge": -1.01, "in_the_perfect_crystal": -1.19}]}, "−2": {"guest": 1.44, "atom_that_it_replaces": 2.37, "nearest_neighbours": [{"element": "O", "count": 6, "mean_charge": -1.17, "in_the_perfect_crystal": -1.19}]}}}, "second_code": {"method": "Our DFT code repeated the stable states in r²SCAN as single points on VASP's structures and spins, with its own PAW files and its own energies of the elements. It then searched each for a lower electronic state, with the spin free and the atoms held. The structures, the band edges, any change in a larger supercell and any hydrogen-like estimate are taken from the first calculation, so those aren't checked.", "formation_energy_from_the_elements_in_mid_gap": {"VASP_eV": 7.67, "dft_eV": 7.68, "difference_as_percent": 0.1}, "search_by_charge": {"+4": "It found no state more than 0.05 eV lower.", "+3": "It found no state more than 0.05 eV lower.", "+1": "It found no state more than 0.05 eV lower.", "−2": "It found no state more than 0.05 eV lower."}}}, "HSE06": {"method": {"name": "HSE06 supercell at one k-point, with the atoms relaxed from where r²SCAN left them after a search in PBEsol, and also from where the other hybrid did, and corrected for its size, with r²SCAN's changes of energy in a larger supercell of 144 atoms", "program": "Our DFT code, after the semilocal runs in VASP 6.6.1, with our own scripts for the search, the relaxations and the size correction", "known_error": "As it's run here, against 18 measured levels of s and p elements on a site (13 in Si or Ge), this method was 0.08 eV off on average, or 9% of the gap (36% at worst), and mostly too high, where guessing mid-gap is 32% off. That passed our mark. The tests of the method as it's run here weren't blind: the calculation, and our rules for which values count, were refined after results on those cases had been seen, though nothing was fitted to them."}, "values": {"host_band_gap_eV": 3.67, "stable_charges": null, "transition_levels": [{"charges": "+1/-2", "above_valence_band_eV": null, "below_conduction_band_eV": null}]}}, "DD-RSH-CAM": {"method": {"name": "DD-RSH-CAM supercell at one k-point, with the atoms relaxed from where r²SCAN left them after a search in PBEsol, and corrected for its size, with r²SCAN's changes of energy in a larger supercell of 144 atoms", "program": "Our DFT code, after the semilocal runs in VASP 6.6.1, with our own scripts for the search, the relaxations and the size correction", "known_error": "As it's run here, against 16 measured levels of s and p elements on a site (13 in Si or Ge), this method was 0.10 eV off on average, or 10% of the gap (42% at worst), and mostly too high, where guessing mid-gap is 31% off. That passed our mark. It gave no value for 2 more. The tests of the method as it's run here weren't blind: the calculation, and our rules for which values count, were refined after results on those cases had been seen, though nothing was fitted to them."}, "values": {"host_band_gap_eV": 4.66, "stable_charges": null, "transition_levels": [{"charges": "+3/+1", "above_valence_band_eV": null, "below_conduction_band_eV": null}, {"charges": "+1/-2", "above_valence_band_eV": null, "below_conduction_band_eV": null}]}}}, "agreement": "No functional gave this defect settled charges or levels, so there are none to compare. At a charge of +3 their spins differ, with a net moment of 1 μB in r²SCAN, 1 μB in HSE06 and 3 μB in DD-RSH-CAM.", "formation_energy_from_the_elements_in_mid_gap": {"about": "The guest comes from its element at 0 K, and any atom that it replaces returns to its own, so no compound limits their chemical potentials. The Fermi level is in the middle of HSE06's gap, and each method has its own lowest charge there. The elements have r²SCAN's structures and magnetic orders in each method, but for weak moments and moves worth under 0.05 eV, and any change that r²SCAN found in a larger supercell is added in each. Unless it's noted otherwise, the r²SCAN and rev-vdW-DF2 values are VASP's, shifted by our DFT code's difference from it on single points in r²SCAN. The HSE06 value comes from the same code and supercells as its levels, with no dispersion forces. The rev-vdW-DF2 value comes from single points in VASP on r²SCAN's structures and spins, at each charge within 0.5 eV of the lowest in r²SCAN. HSE06's and rev-vdW-DF2's formation energies haven't been checked against measurements.", "r²SCAN": {"program": "VASP, shifted towards our DFT code", "charge": -2, "energy_eV": 7.68}, "HSE06": {"no_value": "It isn't settled in this method."}, "rev-vdW-DF2": {"program": "VASP, shifted towards our DFT code", "charge": -2, "energy_eV": 7.38}, "agreement": {"on_the_sign": "they agree", "spread_eV": 0.3, "spread_as_percent_of_the_mean_size": 4}}, "explaining_quantities": {"about": "These are for the first supercell, and the charges that came out stable, except those whose energy is only an estimate. Each functional relaxes from the last one's structure, and stops once it's predicted to gain under 8 meV more (16 in r²SCAN, after its first step), so distances may be a few hundredths of an Å off its own minimum, or still the last one's. One k-point can split bonds that should be equal, by as much as 6% for a soft centre in a narrow gap, and so a splitting of that size doesn't show a real distortion. A guest's move off its site may be false too. Orbitals are Kohn–Sham ones at the supercell's one k-point, which misses the band edges, and count from that functional's own valence-band top with no correction for the cell's charge, so they aren't transition levels. The nearest atoms needn't all be bonded.", "host_band_edges_on_r²SCAN's_structure_with_the_mean_potentials_aligned": {"r²SCAN": {"valence_band_top_eV": 0.0, "conduction_band_bottom_eV": 2.51}, "HSE06": {"valence_band_top_eV": -0.63, "conduction_band_bottom_eV": 3.0}}, "host_static_permittivity_in_r²SCAN_principal_values": [27.2, 58.1, 58.1], "r²SCAN": {"moments_and_shares": "within VASP's atomic spheres", "nearest_atoms_of_the_replaced_atom_Å": {"O": [1.93, 1.93, 1.93, 1.93, 1.99, 1.99]}, "by_charge": {"+4": {"is_settled": false, "nearest_atoms_Å": {"O": [1.88, 1.89, 1.98, 2.02, 2.24, 2.68]}, "guest_off_its_site_Å": 0.32, "largest_move_of_a_host_atom_Å": 1.29, "the_cell's_moment_μB": 2, "moment_on_the_guest_μB": 0.02, "highest_filled_orbital": {"eV": 0.02, "percent_on_the_guest": 6}, "lowest_empty_orbital": {"eV": 0.63, "percent_on_the_guest": 1}}, "+3": {"is_settled": false, "nearest_atoms_Å": {"O": [1.9, 1.91, 1.97, 1.97, 2.14, 2.59]}, "guest_off_its_site_Å": 0.23, "largest_move_of_a_host_atom_Å": 1.32, "the_cell's_moment_μB": 1, "moment_on_the_guest_μB": 0.04, "highest_filled_orbital": {"eV": 0.09, "percent_on_the_guest": 12}, "lowest_empty_orbital": {"eV": 0.49, "percent_on_the_guest": 7}}, "+1": {"is_settled": false, "nearest_atoms_Å": {"O": [1.86, 1.96, 1.98, 1.99, 2.03, 2.79]}, "guest_off_its_site_Å": 0.57, "largest_move_of_a_host_atom_Å": 1.37, "the_cell's_moment_μB": 1, "moment_on_the_guest_μB": 0.0, "highest_filled_orbital": {"eV": 0.18, "percent_on_the_guest": 23}, "lowest_empty_orbital": {"eV": 1.34, "percent_on_the_guest": 0}}, "-2": {"is_settled": false, "no_atom_moved_in_this_functional": true, "nearest_atoms_Å": {"O": [1.99, 1.99, 1.99, 2.0, 2.18, 2.18]}, "guest_off_its_site_Å": 0.0, "largest_move_of_a_host_atom_Å": 0.19, "the_cell's_moment_μB": 0, "highest_filled_orbital": {"eV": 0.07, "percent_on_the_guest": 23}, "lowest_empty_orbital": {"eV": 2.99, "percent_on_the_guest": 0}}}}, "HSE06": {"moments_and_shares": "Hirshfeld's and Voronoi's, in our DFT code", "nearest_atoms_of_the_replaced_atom_Å": {"O": [1.93, 1.93, 1.94, 1.94, 1.98, 1.98]}, "by_charge": {"+4": {"is_settled": false, "nearest_atoms_Å": {"O": [1.87, 1.9, 1.98, 2.09, 2.27, 2.75]}, "guest_off_its_site_Å": 0.38, "largest_move_of_a_host_atom_Å": 1.27, "the_cell's_moment_μB": 2, "moment_on_the_guest_μB": 0.02, "highest_filled_orbital": {"eV": -0.01, "percent_on_the_guest": 2}, "lowest_empty_orbital": {"eV": 2.27, "percent_on_the_guest": 1}}, "+3": {"is_settled": false, "nearest_atoms_Å": {"O": [1.89, 1.91, 1.99, 2.0, 2.26, 2.7]}, "guest_off_its_site_Å": 0.31, "largest_move_of_a_host_atom_Å": 1.33, "the_cell's_moment_μB": 1, "moment_on_the_guest_μB": 0.01, "highest_filled_orbital": {"eV": 0.02, "percent_on_the_guest": 4}, "lowest_empty_orbital": {"eV": 2.2, "percent_on_the_guest": 1}}, "+1": {"is_settled": false, "nearest_atoms_Å": {"O": [1.87, 1.96, 2.0, 2.02, 2.05, 2.79]}, "guest_off_its_site_Å": 0.58, "largest_move_of_a_host_atom_Å": 1.39, "the_cell's_moment_μB": 1, "moment_on_the_guest_μB": 0.01, "highest_filled_orbital": {"eV": 0.0, "percent_on_the_guest": 7}, "lowest_empty_orbital": {"eV": 3.0, "percent_on_the_guest": 0}}, "-2": {"is_settled": false, "nearest_atoms_Å": {"O": [2.02, 2.02, 2.02, 2.02, 2.17, 2.17]}, "guest_off_its_site_Å": 0.0, "largest_move_of_a_host_atom_Å": 0.2, "the_cell's_moment_μB": 0, "highest_filled_orbital": {"eV": -0.05, "percent_on_the_guest": 2}, "lowest_empty_orbital": {"eV": 4.18, "percent_on_the_guest": 0}}}}, "DD-RSH-CAM": {"moments_and_shares": "Hirshfeld's and Voronoi's, in our DFT code", "nearest_atoms_of_the_replaced_atom_Å": {"O": [1.94, 1.94, 1.94, 1.94, 1.96, 1.96]}, "by_charge": {"+4": {"is_settled": false, "nearest_atoms_Å": {"O": [1.87, 1.9, 1.97, 2.09, 2.3, 2.81]}, "guest_off_its_site_Å": 0.4, "largest_move_of_a_host_atom_Å": 1.27, "the_cell's_moment_μB": 2, "moment_on_the_guest_μB": 0.01, "highest_filled_orbital": {"eV": -0.03, "percent_on_the_guest": 1}, "lowest_empty_orbital": {"eV": 3.5, "percent_on_the_guest": 0}}, "+3": {"is_settled": false, "nearest_atoms_Å": {"O": [1.83, 1.86, 1.98, 2.16, 2.37, 2.59]}, "guest_off_its_site_Å": 0.62, "largest_move_of_a_host_atom_Å": 1.57, "the_cell's_moment_μB": 3, "moment_on_the_guest_μB": 0.02, "highest_filled_orbital": {"eV": -0.07, "percent_on_the_guest": 1}, "lowest_empty_orbital": {"eV": 3.6, "percent_on_the_guest": 2}}, "+1": {"is_settled": false, "nearest_atoms_Å": {"O": [1.87, 1.95, 2.01, 2.03, 2.04, 2.77]}, "guest_off_its_site_Å": 0.57, "largest_move_of_a_host_atom_Å": 1.4, "the_cell's_moment_μB": 1, "moment_on_the_guest_μB": 0.0, "highest_filled_orbital": {"eV": -0.04, "percent_on_the_guest": 2}, "lowest_empty_orbital": {"eV": 4.21, "percent_on_the_guest": 0}}, "-2": {"is_settled": false, "nearest_atoms_Å": {"O": [2.04, 2.04, 2.04, 2.04, 2.16, 2.16]}, "guest_off_its_site_Å": 0.0, "largest_move_of_a_host_atom_Å": 0.2, "the_cell's_moment_μB": 0, "highest_filled_orbital": {"eV": -0.05, "percent_on_the_guest": 1}, "lowest_empty_orbital": {"eV": 5.17, "percent_on_the_guest": 0}}}}}, "structure": {"host": {"relaxed_in": "r²SCAN", "relaxed_by": "our DFT code", "origin_choice": 2, "cell": {"a": 3.778, "c": 9.58}, "sites": [["Ti", "4a", 0, 0.75, 0.125], ["O", "8e", 0, 0.25, 0.0823]], "starting_structure": "a measured one from the Crystallography Open Database"}, "defect_in_r²SCAN": {"supercell_vectors_Å": [[0.0, 0.0, 9.58], [-7.555, 7.555, 0.0], [-9.444, -1.889, 4.79]], "the_16_nearest_atoms_from_the_guest_by_charge_Å": {"+4, not settled": [["O", -1.77, -0.37, 0.51], ["O", 0.31, 1.82, -0.42], ["O", 0.21, -0.28, -1.95], ["O", 0.43, -0.15, 1.97], ["O", 1.08, -1.94, -0.2], ["O", 2.22, -1.46, 0.29], ["Ti", 0.22, 1.75, -2.34], ["Ti", -1.77, -0.17, 2.41], ["Ti", 0.29, -2.01, -2.52], ["Ti", 2.26, -0.17, 2.64], ["Ti", -3.57, -0.28, 0.02], ["O", -1.55, 1.69, 2.78], ["O", -1.64, 1.71, -2.78], ["Ti", 0.24, 3.65, 0.0], ["O", -1.48, -2.03, 2.79], ["O", -3.43, 1.63, -0.37]], "+3, not settled": [["O", 0.25, 1.84, -0.4], ["O", -1.82, -0.32, 0.49], ["O", 0.1, -0.23, -1.95], ["O", 0.32, -0.11, 1.94], ["O", 0.97, -1.89, -0.23], ["O", 2.14, -1.44, 0.31], ["Ti", -1.72, -0.13, 2.39], ["Ti", 0.16, 1.8, -2.32], ["Ti", 0.19, -2.0, -2.5], ["Ti", 2.01, -0.12, 2.61], ["Ti", -3.62, -0.23, 0.05], ["Ti", 0.17, 3.67, 0.05], ["O", -1.72, 1.74, -2.75], ["O", -1.67, 1.74, 2.83], ["O", 2.05, 1.67, -2.73], ["O", -1.65, -2.0, 2.84]], "+1, not settled": [["O", 0.05, 1.6, -0.95], ["O", 0.01, -0.43, 1.91], ["O", -1.93, -0.41, 0.13], ["O", 1.92, -0.52, 0.12], ["O", 0.0, -1.24, -1.61], ["O", 0.02, -0.54, -2.74], ["Ti", 1.88, -0.5, 2.04], ["Ti", -1.9, -0.38, 2.06], ["Ti", 0.02, 1.71, -2.82], ["O", 1.94, 1.43, 2.45], ["Ti", 0.01, 3.42, -0.38], ["O", -1.9, 1.49, 2.45], ["O", 0.03, 3.34, 1.6], ["Ti", 3.72, -0.46, -0.35], ["Ti", -3.73, -0.43, -0.34], ["O", -1.86, 3.34, 0.03]], "-2, not settled": [["O", -1.94, 0.01, 0.46], ["O", 0.0, -1.94, -0.47], ["O", 0.0, 1.94, -0.46], ["O", 1.94, 0.0, 0.46], ["O", 0.01, 0.0, -2.18], ["O", 0.0, -0.01, 2.18], ["Ti", 0.01, 1.84, -2.4], ["Ti", 1.85, 0.01, 2.4], ["Ti", -1.85, -0.01, 2.4], ["Ti", 0.0, -1.85, -2.4], ["Ti", -3.74, 0.0, 0.02], ["Ti", 0.0, -3.73, -0.03], ["Ti", 0.01, 3.74, -0.03], ["Ti", 3.74, 0.0, 0.03], ["O", -1.92, -1.88, 2.81], ["O", 1.89, 1.92, -2.81]]}}}, "notes": {"on all the methods": ["Charges from +4 to −2 were calculated, in a supercell of 72 atoms whose images lie 9.6 Å apart. There, at one mean-value k-point, away from Γ, VASP relaxed 92 defect structures with PBEsol, and then, with r²SCAN, the best at each charge that the defect held. A relaxation stops, often at its first step in the second functional, once it is predicted to gain under 4 meV more in the first or 8 meV in the second (16 after its first step), and that gain is counted. One that runs out of steps may have up to 50 meV left. The size correction (after Kumagai and Oba) uses a static permittivity of 27 to 58 by axis. Of the structures in PBEsol, 52 began from random distortions, at charges of +4, +3, +1, 0 and −2, and 43 of these came to no usable end. Where PBEsol left other forms near the best there, the lowest few were relaxed in r²SCAN too. Last, three in PBEsol began from the best structure of a nearby charge. That stage, with its finds carried to nearby charges, lowered the first supercell's own state by 0.07 eV at 0.", "Only the nearest neighbours are listed, so longer bonds may be left out.", "Every value leaves out spin–orbit coupling, which in r²SCAN hardly changes the host's gap.", "The host was relaxed with its symmetry kept. On a coarser k-mesh that both codes took, VASP's gap with the supercell's PAW files differs from our DFT code's in HSE06 by −0.082 eV (−2.3%), and in DD-RSH-CAM by −0.095 eV (−2.1%). The conduction-band bottom is set by our DFT code's gap, so depths below it from VASP's cells would change by as much against VASP's own.", "DD-RSH-CAM's share of exact exchange comes from the electronic permittivity in r²SCAN, and wasn't made self-consistent. Fitted to the screening in the random-phase approximation on r²SCAN's bands, its inverse range is 1.39 Å⁻¹.", "The search can still miss a lower structure. In 91 settled defects of a random sample, twelve further random starting structures at each charge that they held lowered the least energy at some Fermi level by over 0.1 eV in 11, in r²SCAN's first supercell. The median of those falls was 0.4 eV (17% of the gap), and the largest 1.9 eV. Counting unstable charges too, 27 of 424 states fell by over 0.1 eV. This record's values include no such further random structures.", "At a charge of 0, the stage with random starts replaced the search's earlier state, for a gain of under 0.5 eV. That earlier state didn't go on to any larger supercell or hybrid, where it could be the lower. ", "To scale any error here, 0.1 eV is 2.8% of this crystal's gap in HSE06. The tests and other runs of ours that the methods' notes cite mostly used earlier builds of the programs."], "on r²SCAN": ["Aligned by the mean electrostatic potential, HSE06's valence-band top lies 0.63 eV below r²SCAN's, and its conduction-band bottom 0.49 eV above r²SCAN's, whose gap is 2.51 eV with the supercell's settings. Unless it is said below, a deep level stays put while those edges move, so its depth changes by that edge's shift.", "With r²SCAN, VASP also relaxed the states that are stable or nearly so in a larger supercell, of 144 atoms whose images lie 12.2 Å apart, and corrected them likewise. That changed their energies by +0.07 eV at +4, +0.07 eV at +3, +0.04 eV at +1, +0.03 eV at 0, 0.00 eV at −1 with the hole trapped and +0.07 eV at −2. The results include those changes, while the structures and the relaxation that follows a capture are the first cell's. Any other charge takes the change of the nearest one that was repeated without a trapped carrier. Counting from the valence-band top, the first cell alone gave (+4/+3) at 0.60 eV; (+3/+1) unsettled at 0.78 eV; (+1/−2) at 1.07 eV. Not all of that is settled.", "At a charge of −2, it has 6 O at 1.99 to 2.18 Å, where Ti had 6 O at 1.93 to 1.99 Å. At a charge of +1, with one unpaired electron and 89% of the atoms' spin on two O, it has 5 O at 1.86 to 2.03 Å, where Ti had 6 O at 1.93 to 1.99 Å (of which 1 O is now 2.79 Å away), and lies 0.6 Å off the site, and one O atom has moved 1.4 Å off its site, and two O have formed a bond of 1.33 Å. At a charge of +3, with one unpaired electron and 61% of the atoms' spin on three O, it has 5 O at 1.90 to 2.14 Å, where Ti had 6 O at 1.93 to 1.99 Å (of which 1 O is now 2.59 Å away), and one O atom has moved 1.3 Å off its site, and two O have formed a bond of 1.37 Å. At a charge of +4, with two unpaired electrons and 61% of the atoms' spin on three O, it has 5 O at 1.88 to 2.24 Å, where Ti had 6 O at 1.93 to 1.99 Å (of which 1 O is now 2.68 Å away), and lies 0.3 Å off the site, and one O atom has moved 1.3 Å off its site, and two O have formed a bond of 1.33 Å.", "At a charge of 0 it or the atoms near it can rearrange, but the best such structure that was found misses being stable by 0.40 eV where it comes nearest: it has 5 O at 1.95 to 2.16 Å, where Ti had 6 O at 1.93 to 1.99 Å (of which 1 O is now 2.67 Å away), and two O have formed a bond of 1.53 Å.", "The following capture's numbers are only for information, and aren't settled, since the energy of one of its two charges isn't. At a charge of +1 the defect can capture an electron from the conduction-band bottom, which frees 2.16 eV. The atoms then rearrange, by 9.5 amu^½ Å in mass-weighted distance, and give 1.38 eV to phonons, so the emission peaks at 0.78 eV. Of that relaxation, 0.28 eV is the correction for the cell's size, mostly for the ions' polarisation beyond it. The motion and its forces are only those within the cell. An atom moves by 1.5 Å or more, even to the nearest copy of the final structure. By the forces that set off that motion, the phonons' mean energy is 83 meV, and so the Huang–Rhys factor is 17. That makes the band 0.80 eV wide at half its height in the cold, and 0.83 eV at 300 K. The two states' parabolas cross 0.11 eV up, which is the classical barrier to capture without light. Any error in HSE06's gap passes into these energies. This capture is at the level (+1/0), 1.47 eV above the valence-band top and 2.16 eV below the conduction-band bottom. That isn't among the levels above, since the state at a charge of 0 misses being stable by 0.40 eV where it comes nearest. In that state, it has 5 O at 1.95 to 2.16 Å, where Ti had 6 O at 1.93 to 1.99 Å (of which 1 O is now 2.67 Å away), and two O have formed a bond of 1.53 Å.", "The spin isn't settled, since in the first supercell, with three unpaired electrons the charge of +3 lies only about 0.09 eV higher than with one.", "These further numbers aren't settled. A state at a charge of +2 isn't counted, since this method can't put a further, loosely held hole on the same footing as the trapped first one. If it is counted, then by r²SCAN's own states, at +4, +3, +2, +1, 0 and −2, without the trapped one, the metastable (+3/+2) lies 1.32 eV above the valence-band top.", "At a charge of +4 the last hole lies on the host, is repelled by the defect, and is bound by less than the valence-band top moves from r²SCAN to HSE06, so that charge isn't counted. At a charge of +3, but for the move of the valence-band top to HSE06's, holes are bound hardly more deeply than a lone one is in the perfect crystal, if at all. So that charge isn't counted. But it may be real, since it has a new bond between the host's own O atoms, which in r²SCAN came out 0.36 eV lower than the lowest that we found in the perfect crystal. The closed shell at a charge of 0 came out unstable beside a stable open one, from whose structure it may not have been started. So a lower form or spin of it may have been missed, and its energy and levels aren't settled. Whether a charge more positive than +1 is stable isn't known, since that turns on an energy that this method can't give.", "These numbers aren't settled, and are only for information. The charges that came out stable are +4, +3, +1 and −2. With the Fermi level at the valence-band top, the formation energy came out at 0.44 eV at a charge of +4, 1.04 eV at +3 and 4.04 eV at 0. Counted from the valence-band top, the runs put the level (+4/+3) at 0.60 eV, the level (+3/+1) at 0.76 eV and the level (+1/−2) at 1.08 eV.", "With the Fermi level at the valence-band top, the formation energy is 4.93 eV at a charge of −1. By these runs that charge is never stable.", "O₂ is taken as no richer than at 1000 K and 1 bar, and all else is at 0 K. With the Fermi level less than 0.73 eV below the conduction-band bottom its energy is below zero, so it would form until it had pushed the Fermi level back.", "In such a compound of Ti, HSE06's gap may be too wide as well as too narrow, and the levels' depths err with it. The edges' error also passes into the formation energies of charged states, and of those with a shallow or localised carrier.", "The chemical potentials rest on energies at 0 K in r²SCAN, by our DFT code, of the elements, the host and any competing phases, each relaxed within its symmetry and searched for lower magnetic states in small cells. Those phases were picked from lists of known and predicted crystals by earlier calculations and learned potentials' estimates, so one may have been missed. Unmeasured cells that seem to be only the host with a little of the guest weren't counted.", "The potentials depend on a compound of which our lists have no measured structure. If it isn't really so stable, the defect would usually cost less.", "Between the charges +4 and +3 this Zn's Bader charge changes by only 0.02 e, so the carriers that make that difference probably lie mostly on the host's atoms.", "Between the charges +3 and +1 this Zn's Bader charge changes by only 0.03 e, so the carriers that make that difference probably lie mostly on the host's atoms.", "Between the charges +1 and −2 this Zn's Bader charge changes by only 0.02 e, so the carriers that make that difference probably lie mostly on the host's atoms."], "on HSE06": ["Our DFT code then relaxed the perfect cell and nine of the defect's structures in HSE06, on the same lattice. The perfect cell's atoms moved by up to 0.01 Å, which gained 0.06 eV, and the defect's structures were given the same moves beforehand. The valence-band top and the gap of 3.67 eV are HSE06's by our DFT code for the crystal's own cell, whose atoms were relaxed likewise, but on a k-mesh and with its symmetry kept. That widened the gap by 0.04 eV.", "The study in r²SCAN has these doubts. At a charge of +4 the last hole lies on the host, is repelled by the defect, and is bound by less than the valence-band top moves from r²SCAN to HSE06, so that charge isn't counted. At a charge of +3, but for the move of the valence-band top to HSE06's, holes are bound hardly more deeply than a lone one is in the perfect crystal, if at all. So that charge isn't counted. But it may be real, since it has a new bond between the host's own O atoms, which in r²SCAN came out 0.36 eV lower than the lowest that we found in the perfect crystal. The closed shell at a charge of 0 came out unstable beside a stable open one, from whose structure it may not have been started. So a lower form or spin of it may have been missed, and its energy and levels aren't settled. Whether a charge more positive than +1 is stable isn't known, since that turns on an energy that this method can't give. The hybrid started only from its structures and what those became in the other hybrid, so a level beside a charge of +3 and 0 isn't settled here either.", "A charge of +4 isn't counted, since in r²SCAN the last carrier at +4 lies on the host, and is repelled by the defect.", "At a charge of +3, some of the holes are in a bond between the host's own O atoms. In HSE06 the lowest such bond that we found in the perfect crystal, calculated likewise, has its own level (+2/0) 0.83 eV above the valence-band top. The defect's state in HSE06 lies 0.07 eV higher than it would with such holes in such bonds far away, so they are taken as the host's, and that method counts no charge from +3 up. Whether a charge more positive than +1 is stable isn't known.", "At each structure's end our DFT code searched for a lower electronic state, with the net spin free. The atoms were held in that search, so it can miss a state that is lower only once they have moved. At a charge of +2 the state that counts is that search's, with two unpaired electrons, and lies 0.57 eV below the state with no net spin from which the search began, which is part of its gain on relaxing.", "At a charge of +3 the defect was also relaxed from the structure and spin that it has in DD-RSH-CAM, which gave no clearly lower state that it holds tightly.", "With r²SCAN, VASP also relaxed the states that are stable or nearly so in a larger supercell, of 144 atoms whose images lie 12.2 Å apart, and corrected them likewise. That changed their energies by +0.07 eV at +4, +0.07 eV at +3, +0.04 eV at +1, +0.03 eV at 0, 0.00 eV at −1 and +0.07 eV at −2. HSE06 wasn't run in that cell, and its energies at those charges are given the same changes. Any other charge takes the change of the nearest one that was repeated without a trapped carrier. Where its own hole is spread and not trapped, that state takes the change of the one without it.", "As the Fermi level rises through the gap, the defect's charge seems to go from +4 to +3, then +1, then −2. (+4/+3) isn't settled, and came out 0.78 eV above the valence-band top and 2.89 eV below the conduction-band bottom. (+3/+1) isn't settled, and came out 0.79 eV above the valence-band top and 2.88 eV below the conduction-band bottom. It takes more than one electron at once (negative U), and there the charge +2 lies 0.66 eV higher. (+1/−2) isn't settled, and came out 1.36 eV above the valence-band top and 2.31 eV below the conduction-band bottom. It takes more than one electron at once (negative U), and there the charge 0 lies 0.34 eV higher and −1 lies 0.29 eV higher.", "Counting from the valence-band top, the study from r²SCAN's energies, in HSE06's gap of 3.63 eV on r²SCAN's structure, has (+4/+3) at 0.60 eV; (+3/+1) unsettled at 0.76 eV; (+1/−2) at 1.08 eV. Not all of that study's levels are settled.", "At a charge of −2, it has 6 O at 2.02 to 2.17 Å, where Ti had 6 O at 1.93 to 1.97 Å. At a charge of +1, with one unpaired electron and 94% of the atoms' spin on two O, it has 5 O at 1.87 to 2.05 Å, where Ti had 6 O at 1.93 to 1.97 Å (of which 1 O is now 2.79 Å away), and lies 0.6 Å off the site, and one O atom has moved 1.4 Å off its site, and two O have formed a bond of 1.30 Å. At a charge of +3, with one unpaired electron and 72% of the atoms' spin on two O, it has 5 O at 1.89 to 2.26 Å, where Ti had 6 O at 1.93 to 1.97 Å (of which 1 O is now 2.70 Å away), and lies 0.3 Å off the site, and one O atom has moved 1.3 Å off its site, and two O have formed a bond of 1.28 Å. At a charge of +4, with two unpaired electrons and 77% of the atoms' spin on three O, it has 5 O at 1.87 to 2.27 Å, where Ti had 6 O at 1.93 to 1.97 Å (of which 1 O is now 2.75 Å away), and lies 0.4 Å off the site, and one O atom has moved 1.3 Å off its site, and two O have formed a bond of 1.28 Å.", "At a charge of 0 it can rearrange, but the best such structure that was found misses being stable by 0.34 eV where it comes nearest: it has 5 O at 1.95 to 2.16 Å, where Ti had 6 O at 1.93 to 1.97 Å (of which 1 O is now 2.71 Å away), and two O have formed a bond of 1.48 Å.", "The defect's own relaxation in HSE06 gained 0.30 eV at +4, 0.46 eV at +3, 1.08 eV at +2, 0.07 eV at +1, 0.09 eV at 0, 0.53 eV at −1 and 0.03 eV at −2.", "The following capture's numbers are only for information, and aren't settled, since one of its two states isn't counted as stable. At a charge of +1 the defect can capture an electron from the conduction-band bottom, which frees 1.96 eV. The atoms then rearrange, by 9.5 amu^½ Å in mass-weighted distance, and give 1.56 eV to phonons, so the emission peaks at 0.40 eV. Of that relaxation, 0.30 eV is the correction for the cell's size, mostly for the ions' polarisation beyond it. The motion and its forces are only those within the cell. An atom moves by 1.5 Å or more, even to the nearest copy of the final structure. By the forces that set off that motion, the phonons' mean energy is 90 meV, and so the Huang–Rhys factor is 17. That makes the band 0.88 eV wide at half its height in the cold, and 0.91 eV at 300 K. The two states' parabolas cross 0.03 eV up, which is the classical barrier to capture without light. Any error in HSE06's gap passes into these energies. This capture is at the level (+1/0), 1.71 eV above the valence-band top and 1.96 eV below the conduction-band bottom. That isn't among the levels above, since the state at a charge of 0 misses being stable by 0.34 eV where it comes nearest. In that state, it has 5 O at 1.95 to 2.16 Å, where Ti had 6 O at 1.93 to 1.97 Å (of which 1 O is now 2.71 Å away), and two O have formed a bond of 1.48 Å.", "In such a compound of Ti, HSE06's gap may be too wide as well as too narrow, and the levels' depths err with it.", "The search can miss holes that are trapped on separate anions, and the hybrid was given a further start for them only where its notes say so, on one choice of atoms. So a state with several holes may lie lower than any here, by some tenths of an eV or more, which would move or add levels on the valence band's side."], "on DD-RSH-CAM": ["Our DFT code then relaxed the perfect cell and eight of the defect's structures in DD-RSH-CAM, on the same lattice. The perfect cell's atoms moved by up to 0.03 Å, which gained 0.21 eV, and the defect's structures were given the same moves beforehand. The valence-band top and the gap of 4.66 eV are DD-RSH-CAM's by our DFT code for the crystal's own cell, whose atoms were relaxed likewise, but on a k-mesh and with its symmetry kept. That widened the gap by 0.09 eV. DD-RSH-CAM's share of exact exchange falls from 100% at short range to 17% at long range, which is the inverse of the crystal's electronic permittivity, and is half way between at 0.3 Å. Where a band edge is made of d levels whose shell isn't full, DD-RSH-CAM's gap can be far too wide: by 1 to 3 eV in the monoxides from MnO to NiO (Liu et al., 2020, J. Phys.: Condens. Matter 32, 015502). In our tests it is 0.7 eV too wide in TiO₂, whose shell is empty, and in LiCoO₂, whose cobalt has no moment, it is 6.5 eV where HSE06 gives 4.2.", "The study in r²SCAN has these doubts. At a charge of +4 the last hole lies on the host, is repelled by the defect, and is bound by less than the valence-band top moves from r²SCAN to HSE06, so that charge isn't counted. At a charge of +3, but for the move of the valence-band top to HSE06's, holes are bound hardly more deeply than a lone one is in the perfect crystal, if at all. So that charge isn't counted. But it may be real, since it has a new bond between the host's own O atoms, which in r²SCAN came out 0.36 eV lower than the lowest that we found in the perfect crystal. The closed shell at a charge of 0 came out unstable beside a stable open one, from whose structure it may not have been started. So a lower form or spin of it may have been missed, and its energy and levels aren't settled. Whether a charge more positive than +1 is stable isn't known, since that turns on an energy that this method can't give. The hybrid started only from its structures, so a level beside a charge of +3 and 0 isn't settled here either.", "A charge of +4 isn't counted, since in r²SCAN the last carrier at +4 lies on the host, and is repelled by the defect.", "At each structure's end our DFT code searched for a lower electronic state, with the net spin free. The atoms were held in that search, so it can miss a state that is lower only once they have moved. At a charge of +2 the state that counts is that search's, with two unpaired electrons, and lies 0.92 eV below the state with no net spin from which the search began, which is part of its gain on relaxing.", "With r²SCAN, VASP also relaxed the states that are stable or nearly so in a larger supercell, of 144 atoms whose images lie 12.2 Å apart, and corrected them likewise. That changed their energies by +0.07 eV at +4, +0.07 eV at +3, +0.04 eV at +1, +0.03 eV at 0, 0.00 eV at −1 and +0.07 eV at −2. DD-RSH-CAM wasn't run in that cell, and its energies at those charges are given the same changes. Any other charge takes the change of the nearest one that was repeated without a trapped carrier. Where its own hole is spread and not trapped, that state takes the change of the one without it.", "As the Fermi level rises through the gap, the defect's charge seems to go from +4 to +3, then +1, then −2. (+4/+3) isn't settled, and came out 0.89 eV above the valence-band top and 3.77 eV below the conduction-band bottom. (+3/+1) isn't settled, and came out 1.50 eV above the valence-band top and 3.16 eV below the conduction-band bottom. It takes more than one electron at once (negative U), and there the charge +2 lies 0.88 eV higher. (+1/−2) isn't settled, and came out 1.96 eV above the valence-band top and 2.70 eV below the conduction-band bottom. It takes more than one electron at once (negative U), and there the charge 0 lies 0.33 eV higher and −1 lies 0.06 eV higher.", "Counting from the valence-band top, the study from r²SCAN's energies, in HSE06's gap of 3.6 eV, has (+4/+3) at 0.60 eV; (+3/+1) unsettled at 0.76 eV; (+1/−2) at 1.08 eV. That puts (+4/+3) 3.03 eV and (+1/−2) 2.56 eV below HSE06's conduction-band bottom. Not all of that study's levels are settled.", "At a charge of −2, it has 6 O at 2.04 to 2.16 Å, where Ti had 6 O at 1.95 Å. At a charge of +1, with one unpaired electron and 96% of the atoms' spin on two O, it has 5 O at 1.87 to 2.04 Å, where Ti had 6 O at 1.95 Å (of which 1 O is now 2.77 Å away), and lies 0.6 Å off the site, and one O atom has moved 1.4 Å off its site, and two O have formed a bond of 1.28 Å. At a charge of +3, with three unpaired electrons and 92% of the atoms' spin on three O, it has 4 O at 1.83 to 2.16 Å, where Ti had 6 O at 1.95 Å (of which 2 O are now 2.37 to 2.59 Å away), and lies 0.6 Å off the site, and one O atom has moved 1.6 Å off its site, and two O have formed a bond of 1.18 Å. At a charge of +4, with two unpaired electrons and 66% of the atoms' spin on two O, it has 4 O at 1.87 to 2.09 Å, where Ti had 6 O at 1.95 Å (of which 2 O are now 2.30 to 2.81 Å away), and lies 0.4 Å off the site, and 2 O atoms have moved 1.0 to 1.3 Å off their sites, and two O have formed a bond of 1.25 Å.", "At a charge of 0 it can rearrange, but the best such structure that was found misses being stable by 0.33 eV where it comes nearest: it has 5 O at 1.94 to 2.13 Å, where Ti had 6 O at 1.95 Å (of which 1 O is now 2.73 Å away), and two O have formed a bond of 1.46 Å.", "The defect's own relaxation in DD-RSH-CAM gained 0.64 eV at +4, 0.94 eV at +3, 1.84 eV at +2, 0.14 eV at +1, 0.18 eV at 0, 0.98 eV at −1 and 0.08 eV at −2.", "The following capture's numbers are only for information, and aren't settled, since one of its two states isn't counted as stable. At a charge of +1 the defect can capture an electron from the conduction-band bottom, which frees 2.37 eV. The atoms then rearrange, by 9.4 amu^½ Å in mass-weighted distance, and give 1.70 eV to phonons, so the emission peaks at 0.67 eV. Of that relaxation, 0.32 eV is the correction for the cell's size, mostly for the ions' polarisation beyond it. The motion and its forces are only those within the cell. An atom moves by 1.5 Å or more, even to the nearest copy of the final structure. By the forces that set off that motion, the phonons' mean energy is 96 meV, and so the Huang–Rhys factor is 18. That makes the band 0.95 eV wide at half its height in the cold, and 0.98 eV at 300 K. The two states' parabolas cross 0.07 eV up, which is the classical barrier to capture without light. Any error in DD-RSH-CAM's gap passes into these energies. This capture is at the level (+1/0), 2.29 eV above the valence-band top and 2.37 eV below the conduction-band bottom. That isn't among the levels above, since the state at a charge of 0 misses being stable by 0.33 eV where it comes nearest. In that state, it has 5 O at 1.94 to 2.13 Å, where Ti had 6 O at 1.95 Å (of which 1 O is now 2.73 Å away), and two O have formed a bond of 1.46 Å.", "The search can miss holes that are trapped on separate anions, and the hybrid was given a further start for them only where its notes say so, on one choice of atoms. So a state with several holes may lie lower than any here, by some tenths of an eV or more, which would move or add levels on the valence band's side."]}, "run_times": ["HSE06 single point, with a search for lower states, in our DFT code (72 atoms): 13 s on one H200.", "HSE06 relaxation, with a search for lower states, in our DFT code (72 atoms): 12 s on one H200.", "HSE06 band edges of the host in our DFT code (6 atoms): 8 s on 16 vCPUs (AMD EPYC).", "HSE06 relaxation of the host's own cell in our DFT code (6 atoms): 70 s on 8 vCPUs (Intel Xeon).", "HSE06 band edges of the host in our DFT code (6 atoms): 18 s on 8 vCPUs (AMD EPYC).", "HSE06 relaxation, with a search for lower states, in our DFT code, 10 runs (72 atoms): 531 to 5,709 s each on 8 vCPUs (AMD EPYC, Intel Xeon).", "DD-RSH-CAM single point, with a search for lower states, in our DFT code (72 atoms): 23 s on one H200.", "DD-RSH-CAM relaxation, with a search for lower states, in our DFT code (72 atoms): 13 s on one H200.", "DD-RSH-CAM band edges of the host in our DFT code (6 atoms): 13 s on 16 vCPUs (AMD EPYC).", "DD-RSH-CAM relaxation of the host's own cell in our DFT code (6 atoms): 35 s on 8 vCPUs (AMD EPYC).", "DD-RSH-CAM band edges of the host in our DFT code (6 atoms): 32 s on 8 vCPUs (AMD EPYC).", "DD-RSH-CAM relaxation, with a search for lower states, in our DFT code, 10 runs (72 atoms): 470 to 5,863 s each on 8 vCPUs (AMD EPYC, Intel Xeon).", "HSE06 single point, with a search for lower states, in our DFT code (72 atoms): 122 s on 8 vCPUs (AMD EPYC).", "DD-RSH-CAM single point, with a search for lower states, in our DFT code (72 atoms): 240 s on 8 vCPUs (Intel Xeon).", "HSE06 single point of a reference in our DFT code, 2 runs (2 atoms): 28 to 37 s each on 8 vCPUs (AMD EPYC).", "r²SCAN single point, with a search for lower states, in our DFT code, 5 runs (72 atoms): 39 to 347 s each on 8 vCPUs (AMD EPYC, Intel Xeon).", "r²SCAN single point of a reference in our DFT code, 2 runs (2 atoms): 6 s each on 8 vCPUs (AMD EPYC)."]}